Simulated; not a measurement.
{"property": "cleavage", "host": "MoP", "host_structure": "WC-type", "plane": "(0 0 0 1)", "series": ["The cleavage of WC-type MoP", "The cleavage of WC-type crystals on (0 0 0 1)"], "definition": "The work of separation is the energy to part the crystal at a cut, per unit area, and so is the sum of the two new faces' energies. The rigid one moves the two sides apart with no atom relaxed, and the traction is its slope with the opening. The cut is the one with the lowest relaxed work that was found in the plane's own cell, and the lowest work also counts any wider cell that was searched. Griffith's toughness is the stress intensity at which a sharp mode-I crack on this plane releases the lowest work, by anisotropic elasticity in plane strain. It is given as a range over the directions of the crack's front. It leaves out lattice trapping and plastic flow, so a ductile metal's real toughness is far higher. The z axis is the plane's normal, so a slab's upper face is (0 0 0 1).", "method": "r²SCAN in VASP 6.6.1 (a patched build), on 10 atoms that are 15.9 Å thick, in a cell of 3.24 × 3.24 Å at 60°, with about 12.5 Å of vacuum once they're apart. The learned potential PET-MAD ranked 1 cut of the plane's own cell, and searched the lowest for other forms, in 58 relaxations from shakes and bursts of heat. It searched 1 doubled cell and the 2×2 one likewise, for reconstructions and stepped cuts, in 932 more. r²SCAN then relaxed the starts that are listed, and every value and structure here is DFT's. No atom was added or removed, and a reconstruction of a longer period would be missed. Proposed forms in which a layer peels off were left out, since in a metastable crystal they begin another phase. So were clean faces on which the search's heat or hard shakes had put an atom on another element's site, or sunk one metal below another, which takes diffusion. The slab's middle, with 2 of its atoms, was held as in the crystal. The rest was relaxed on 75 k-points, and the energy is on 225 k-points, with Methfessel–Paxton smearing of 0.2 eV and, where its faces differ, a dipole correction. A relaxation had that only if the slab has a gap and its two vacuum levels differ by over 1 eV. The closed cell has the same points in the plane, and its cut was opened by lengthening its third vector, with fewer points along that as it opens, which can move the curve's tail by up to 3% of the work. All values are from plane waves to 600 eV and the PAW datasets Mo_sv_GW and P_h. Stresses were corrected for the basis's Pulay stress. Moments, parallel on each face, were tried on any d elements among the atoms that lose bonds. A magnetic state is given if it's over 4 meV lower, so where moments are just setting in, a traction can be too high by a few per cent of the peak. PBEsol, RPBE and r²SCAN+rVV10 repeated the key energies, and the traction at r²SCAN's peak, as single points on its structures, strained to their own lattices, but for r²SCAN+rVV10, which is on r²SCAN's. The other functionals had the starting moments of r²SCAN's magnetic states, and tried no others. Bader's charges are from critic2. Neighbours are listed out to 2.99 Å, or to 1.22 times the nearest one's distance if that is more, and gaps are those on the k-mesh. There is no spin–orbit coupling, zero-point motion or temperature.", "known_errors": "The main method missed its check against published measurements, most of them taken from abstracts or at second hand: Griffith's toughness was off by 64% (1.3 MPa√m) at the median of 12 measured planes of metallic crystals, and too low in 9, as plastic flow adds to the real one, and the order was right in 60% of the pairs whose measurements differ by over 30%. The plane of lowest toughness was one that is seen to cleave most readily in 36 of 47 crystals. In a sample of planes, a finer k-mesh or a thicker slab moved the work by under 1%, but by 3% where a face reconstructs deeply. Single points in a second code, our DFT code, on the same structures gave most works within 2%, and all within about 4%. With dispersion a slab still attracts its images: twice the vacuum raised such functionals' works by up to 0.013 J/m², which is 3% of a layered crystal's. A harder search of the wider cells was then added wherever a wider form competes, except in metallic elements, but such a plane may have a still lower one. The traction is that of the cut of the lowest rigid work, and on the learned potential another cut's peak is over 10% lower in 4% of planes.", "rigid_work_of_separation_J_per_m2": {"r2SCAN": 6.4, "PBEsol": 6.67, "RPBE": 5.51, "r2SCAN+rVV10": 6.99}, "relaxed_work_of_separation_J_per_m2": {"r2SCAN": 5.98, "PBEsol": 6.29, "RPBE": 5.13, "r2SCAN+rVV10": 6.57}, "relaxed_work_of_separation_in_a_wider_cell_J_per_m2": {"r2SCAN": 4.95, "PBEsol": 5.34, "RPBE": 4.12, "r2SCAN+rVV10": 5.57}, "agreement_on_the_lowest_work": "The methods span 1.45 J/m², or 29% of their mean size.", "peak_traction_GPa": {"r2SCAN": 48.3, "PBEsol": 49.7, "RPBE": 43.4, "r2SCAN+rVV10": 49.6}, "agreement_on_the_traction": "The methods span 6.3 GPa, or 13% of their mean size.", "opening_at_the_peak_r2SCAN_ang": 0.52, "Griffith_toughness_r2SCAN_MPa_sqrt_m": [1.48, 1.48], "stiffness_along_the_normal_r2SCAN_GPa": 511, "cut": {"bonds_broken_in_the_cell": "3 Mo–P of 2.45 Å", "outermost_atoms": "1 P on the upper face and 1 Mo on the lower", "gap_between_its_atomic_planes_ang": 1.59, "bonds_broken_per_nm2": 33.1, "rigid_work_per_broken_bond_r2SCAN_eV": 1.21}, "perfect_crystal_r2SCAN": {"space_group": "P-6m2 (187)", "conventional_cell_to_which_the_indices_refer": {"a_ang": 3.235, "c_ang": 3.182, "gamma": 120.0}, "atoms": [{"element": "Mo", "neighbours_ang": "6 P at 2.453", "bader_charge_e": 0.77}, {"element": "P", "neighbours_ang": "6 Mo at 2.453", "bader_charge_e": -0.77}]}, "rigid_opening_r2SCAN": {"columns": ["opening_ang", "energy_J_per_m2", "traction_GPa"], "rows": ["0 | 0.0 | -0.07", "0.15 | 0.215 | 26.4", "0.3 | 0.736 | 41.7", "0.45 | 1.421 | 47.9", "0.52 | 1.758 | 48.3", "0.6 | 2.143 | 47.6", "0.8 | 3.032 | 40.1", "1.05 | 3.885 | 28.4", "1.4 | 4.699 | 18.3", "1.9 | 5.406 | 10.9", "2.6 | 5.963 | 5.34", "3.6 | 6.275 | 1.53", "apart | 6.404 | –"]}, "starts_on_the_coarser_mesh_r2SCAN": [{"start": "the rigid cut", "work_J_per_m2": 5.98, "ended": "as the one given"}, {"start": "a shake of the best", "work_J_per_m2": 5.98}, {"start": "the potential's lowest", "cells": 2, "cut": "another, which is stepped", "work_J_per_m2": 5.1}, {"start": "the potential's lowest", "cells": 4, "work_J_per_m2": 5.56}, {"start": "the potential's lowest", "cells": 4, "work_J_per_m2": 4.95, "ended": "as the one given"}], "relaxed_slab_r2SCAN": {"work_function_eV": {"upper_face": 5.65, "lower_face": 4.12}, "outermost_atoms_of_the_upper_face": [{"element": "P", "depth_ang": 0.0, "moved_outwards_ang": -0.01, "moved_sideways_ang": 0.0, "neighbours_ang": "3 Mo at 2.432", "bader_charge_e": -0.39}, {"element": "Mo", "depth_ang": 1.56, "moved_outwards_ang": 0.02, "moved_sideways_ang": 0.0, "neighbours_ang": "3 P at 2.432, 3 P at 2.479", "bader_charge_e": 0.78}], "outermost_atoms_of_the_lower_face": [{"element": "Mo", "depth_ang": 0.0, "moved_outwards_ang": -0.11, "moved_sideways_ang": 0.0, "neighbours_ang": "3 P at 2.330", "bader_charge_e": 0.42}, {"element": "P", "depth_ang": 1.39, "moved_outwards_ang": 0.09, "moved_sideways_ang": 0.0, "neighbours_ang": "3 Mo at 2.330, 3 Mo at 2.515", "bader_charge_e": -0.79}], "structure": {"cell_ang": [[3.235, 0.0, 0.0], [1.618, 2.802, 0.0], [0.0, 0.0, 26.8]], "atoms_ang": ["Mo 0.000 0.000 6.354", "P -1.618 -0.934 7.747", "Mo 0.000 0.000 9.431", "P -1.618 -0.934 11.016", "Mo 0.000 0.000 12.613", "P -1.618 -0.934 14.204", "Mo 0.000 0.000 15.791", "P -1.618 -0.934 17.368", "Mo 0.000 0.000 18.998", "P -1.618 -0.934 20.556"]}}, "slab_in_the_wider_cell_r2SCAN": {"cell": "6.47 × 6.47 Å at 60°", "sort": "a reconstruction of the same cut", "work_function_eV": {"upper_face": 5.67, "lower_face": 4.83}, "outermost_atoms_of_the_upper_face": [{"element": "P", "depth_ang": 0.0, "neighbours_ang": "3 Mo at 2.435", "bader_charge_e": -0.39}, {"element": "P", "depth_ang": 0.01, "neighbours_ang": "3 Mo at 2.433", "bader_charge_e": -0.39}, {"element": "Mo", "depth_ang": 1.56, "neighbours_ang": "3 P at 2.431, 3 P at 2.483", "bader_charge_e": 0.78}, {"element": "Mo", "depth_ang": 1.57, "neighbours_ang": "3 P at 2.435, 3 P at 2.479", "bader_charge_e": 0.78}], "outermost_atoms_of_the_lower_face": [{"element": "P", "depth_ang": 0.0, "neighbours_ang": "2 Mo at 2.386, 1 P at 2.500, 2 Mo at 2.549", "bader_charge_e": -0.73}, {"element": "P", "depth_ang": 0.02, "neighbours_ang": "2 Mo at 2.386, 1 P at 2.500, 2 Mo at 2.544", "bader_charge_e": -0.74}, {"element": "Mo", "depth_ang": 0.83, "neighbours_ang": "2 P at 2.320, 2 P at 2.386, 2 Mo at 2.927, 1 Mo at 2.951", "bader_charge_e": 0.72}, {"element": "Mo", "depth_ang": 1.7, "neighbours_ang": "1 P at 2.521, 1 Mo at 2.525, 3 P at 2.546, 1 Mo at 2.821, 1 Mo at 2.866, 1 Mo at 2.932, 1 Mo at 2.951", "bader_charge_e": 0.59}, {"element": "P", "depth_ang": 2.09, "neighbours_ang": "2 Mo at 2.320, 1 Mo at 2.492, 2 Mo at 2.521, 2 Mo at 2.557", "bader_charge_e": -1.06}], "structure": {"cell_ang": [[6.47, 0.0, 0.0], [3.235, 5.604, 0.0], [0.0, 0.0, 26.8]], "atoms_ang": ["Mo -0.005 -0.004 6.467", "P -2.153 0.624 5.642", "Mo -0.036 0.007 9.389", "P -1.608 -0.904 11.023", "Mo 0.000 0.000 12.613", "P -1.618 -0.934 14.204", "Mo 0.002 0.000 15.790", "P -1.617 -0.934 17.367", "Mo 0.005 -0.005 18.997", "P -1.618 -0.933 20.557", "Mo 0.720 4.364 7.342", "P 0.104 1.928 7.747", "Mo 1.596 2.789 9.513", "P -0.038 1.845 11.026", "Mo 1.618 2.802 12.613", "P 0.000 1.868 14.204", "Mo 1.617 2.801 15.795", "P -0.001 1.867 17.369", "Mo 1.618 2.802 19.002", "P -0.004 1.865 20.555", "Mo 2.522 1.243 7.342", "P 2.152 -0.626 5.657", "Mo 3.233 -0.002 9.421", "P 1.605 -0.942 10.940", "Mo 3.235 0.000 12.613", "P 1.618 -0.934 14.204", "Mo 3.236 0.000 15.789", "P 1.619 -0.934 17.363", "Mo 3.233 -0.002 18.997", "P 1.618 -0.934 20.566", "Mo 4.847 2.799 6.467", "P 3.109 3.662 7.736", "Mo 4.842 2.766 9.389", "P 3.266 1.861 11.023", "Mo 4.853 2.802 12.613", "P 3.235 1.868 14.204", "Mo 4.854 2.803 15.790", "P 3.235 1.868 17.367", "Mo 4.851 2.808 18.997", "P 3.236 1.867 20.557"]}}, "run_times": ["r²SCAN relaxation of the crystal, in VASP (2 atoms): 199 s on 16 vCPUs (Intel Xeon).", "a search of cuts and their faces on the learned potential PET-MAD (10 atoms): 163 s on 16 vCPUs (AMD EPYC).", "r²SCAN relaxation of a slab, in VASP, 3 runs (10 to 20 atoms): 255 to 857 s each on 16 vCPUs (AMD EPYC, Intel Xeon).", "r²SCAN trial of moments, in VASP, 2 runs (10 to 20 atoms): 218 to 1,360 s each on 16 vCPUs (AMD EPYC).", "r²SCAN relaxation of a slab, from a shake, in VASP (10 atoms): 729 s on 16 vCPUs (AMD EPYC).", "r²SCAN single point of the closed cell, in VASP (10 atoms): 165 s on 16 vCPUs (AMD EPYC).", "r²SCAN single point of a slab, in VASP, 2 runs (10 atoms): 353 to 1,186 s each on 16 vCPUs (AMD EPYC).", "r²SCAN single point of a partly opened cut, in VASP, 11 runs (10 atoms): 105 to 254 s each on 16 vCPUs (AMD EPYC, Intel Xeon).", "PBEsol relaxation of the crystal, in VASP (2 atoms): 52 s on 16 vCPUs (AMD EPYC).", "PBEsol single point of the closed cell, in VASP (10 atoms): 52 s on 16 vCPUs (Intel Xeon).", "PBEsol single point of a slab, in VASP, 2 runs (10 atoms): 66 to 77 s each on 16 vCPUs (AMD EPYC, Intel Xeon).", "PBEsol single point of a partly opened cut, in VASP (10 atoms): 63 s on 16 vCPUs (AMD EPYC).", "RPBE relaxation of the crystal, in VASP (2 atoms): 52 s on 16 vCPUs (AMD EPYC).", "RPBE single point of the closed cell, in VASP (10 atoms): 78 s on 16 vCPUs (AMD EPYC).", "RPBE single point of a slab, in VASP, 2 runs (10 atoms): 85 to 87 s each on 16 vCPUs (AMD EPYC).", "RPBE single point of a partly opened cut, in VASP (10 atoms): 74 s on 16 vCPUs (AMD EPYC).", "r²SCAN+rVV10 single point of the closed cell, in VASP (10 atoms): 126 s on 16 vCPUs (AMD EPYC).", "r²SCAN+rVV10 single point of a slab, in VASP, 2 runs (10 atoms): 260 to 323 s each on 16 vCPUs (AMD EPYC).", "r²SCAN+rVV10 single point of a partly opened cut, in VASP (10 atoms): 233 s on 16 vCPUs (AMD EPYC).", "a search of faces in a wider cell on the learned potential PET-MAD, 7 runs (20 to 40 atoms): 210 to 1,568 s each on 16 vCPUs (AMD EPYC, Intel Xeon).", "r²SCAN relaxation of a slab, in VASP, 3 runs (40 atoms): 1,214 to 4,021 s each on 32 vCPUs (AMD EPYC).", "r²SCAN trial of moments, in VASP (40 atoms): 3,449 s on 32 vCPUs (AMD EPYC).", "r²SCAN single point of a slab, in VASP, 2 runs (40 atoms): 1,710 to 2,889 s each on 32 vCPUs (AMD EPYC, Intel Xeon).", "PBEsol single point of a slab, in VASP, 2 runs (40 atoms): 632 to 1,604 s each on 32 vCPUs (AMD EPYC, Intel Xeon).", "RPBE single point of a slab, in VASP, 2 runs (40 atoms): 702 to 1,238 s each on 32 vCPUs (AMD EPYC, Intel Xeon).", "r²SCAN+rVV10 single point of a slab, in VASP, 2 runs (40 atoms): 1,928 to 3,431 s each on 32 vCPUs (AMD EPYC, Intel Xeon).", "r²SCAN phonons and stiffness of the unstrained crystal, in VASP (32 atoms): 6,111 s on 32 vCPUs (AMD EPYC)."]}